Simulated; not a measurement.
{"formula": "V3Si", "space_group": "Pm-3n", "property": "relaxed structure and ground state", "method": {"name": "revPBE+D3", "program": "dft", "in_general": "The crystal is relaxed with density functional theory in a plane-wave PAW code, using revPBE+D3, with spin. That is revPBE, a GGA functional, with the D3(BJ) correction for dispersion forces. DFT starts from a learned potential's guess (PET-MAD or PET-OMat) where that lies near the starting structure, and from the starting structure too where the guess goes far. A few collinear magnetic orders are tried wherever a moment survives, and the relaxation keeps the starting symmetry unless such an order lowers it. All this is at 0 K, for perfectly ordered crystals, without zero-point energy, spin–orbit coupling or a Hubbard U."}, "values": {"volume_Å3_per_atom": 12.15, "density_g_per_cm3": 6.18, "formation_energy_eV_per_atom": -0.571, "band_gap_eV": 0.0, "magnetic_order": "none"}, "structure": {"cell": {"a": 4.597}, "sites": [["V", "6c", 0.25, 0, 0.5], ["Si", "2a", 0, 0, 0]], "relaxed_in": "revPBE+D3", "starting_structure": "a measured one from the Crystallography Open Database", "before_relaxation": {"space_group": "Pm-3n", "cell": {"a": 4.732}, "sites": [["V", "6c", 0.25, 0, 0.5], ["Si", "2a", 0, 0, 0]]}}, "measured": ["Measured at an unlisted temperature: a = 4.732 Å (Kitchingman et al., Journal of Applied Crystallography 12, 473, 1979; COD 2300555). The relaxed volume is 8.3% smaller."], "notes_on_the_results": {"notes": ["Relaxed V₃Si: space group Pm-3n, 8 atoms in the primitive cell, 12.15 Å³ per atom, 6.18 g/cm³", "Neighbours: V has 10 V (2 at 2.30 and 8 at 2.82 Å) and 4 Si at 2.57 Å. Si has 12 V at 2.57 Å [icosahedron]. The shortest Si–Si distance is 3.98 Å.", "Formation energy: −0.571 eV per atom, from bcc V (space group Im-3m) and Si (space group Fd-3m).", "Magnetism: no moments. No lower state came from starting with parallel or opposed spins.", "Band gap (revPBE+D3): none, so it is a metal. The density of states at the Fermi level, averaged over about 0.1 eV, is 1.78 per eV per atom."]}, "run_times": {"this_calculation": ["revPBE+D3 single point, 12 runs: from 2 s (8 atoms, 500 k-points, light settings) to 2.0 min (16 atoms, 250 k-points, spin-polarised, light settings) on 4 vCPUs, summing to 5.7 min.", "revPBE+D3 relaxation (8 atoms, 500 k-points, 4 steps): 9 s on 4 vCPUs (AMD EPYC).", "revPBE+D3 single point with band energies, 2 runs (8 atoms, 500 k-points, bands at 91 k-points): 5 to 7 s each on 4 vCPUs.", "s-dftd3, D3 dispersion energies at several volumes (8 atoms): 1 s on 4 vCPUs (AMD EPYC).", "Together these used 24 vCPU-minutes."]}}